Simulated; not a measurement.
{"formula": "La3Ni4Si4", "space_group": "Immm", "property": "orbital make-up of the electronic states", "method": {"name": "r²SCAN, with Löwdin's projections of the states", "program": "our DFT code", "known_error": "In our tests on 61 crystals, our DFT code and VASP agreed within 0.05 eV on a centre and 1 point on a share nine times in ten, but another choice of orbitals often changes a share by 10 to 60% of itself, and typically moves a centre by 0.1 eV, or by 0.3 for an early metal's d and 0.7 for a metal's p."}, "notes": ["Our DFT code projects the states on free atoms' orbitals, made orthogonal by Löwdin's method, and our own script averages over energy, so counts and shares are approximate.", "A shell's centre is the mean energy of the middle 80% of its filled states, over all its element's atoms, and its marks are the means around their 10% and 90% points. Its count includes its share of the bonds, so a formally empty shell has one too.", "Energies are from the Fermi level, and states are counted down to −12 eV, or −17 for La 5d and Si 3p. A shell may have gaps between its marks, so its centre is a mean and needn't be a level. Weight in a distant band can pull a mark far out, and the centre too.", "Densities of states are of both spins, and are converged to about 5%, except beside narrow peaks and in dips. Those at the Fermi level are averaged over about 0.1 eV, so beside a steep edge they take in its tail.", "The rest of the states lies in shells that aren't named, such as most elements' outer s, or in no orbital, as between the atoms. Most metals' empty p shells aren't projected on, so their neighbours' counts and shares take in part of that weight.", "The d shell of La is wide enough to take in part of the neighbours' states, so its weight in the filled states and at the Fermi level can be too high.", "The f shell of La is empty in the free atom, so its count is mixed in from other states, and its weight in the filled states and at the Fermi level depends much on the projection."], "values": {"filled_shells": {"La 5d": {"electrons_per_atom": 2.2, "centre_eV": -2.54, "lower_mark_eV": -7.4, "upper_mark_eV": -0.3}, "La 4f": {"electrons_per_atom": 0.2, "centre_eV": -1.7, "lower_mark_eV": -4.6, "upper_mark_eV": -0.2}, "Ni 3d": {"electrons_per_atom": 8.9, "centre_eV": -1.95, "lower_mark_eV": -3.2, "upper_mark_eV": -0.8}, "Si 3p": {"electrons_per_atom": 3.1, "centre_eV": -2.79, "lower_mark_eV": -6.4, "upper_mark_eV": -0.5}}, "states_at_the_fermi_level_per_eV_per_atom": 0.79, "mean_states_per_eV_per_atom_in_ranges_from_the_fermi_level": {"−1.5 to 0 eV": 0.89, "−0.3 to 0 eV": 0.9, "0 to 0.3 eV": 0.67, "0 to 1.5 eV": 0.5}, "shares_at_the_fermi_level_percent": {"Ni 3d": 33, "La 5d": 29, "Si 3p": 26, "La 4f": 3, "the rest": 8}, "states_at_the_fermi_level_per_eV_per_atom_of_its_element": {"La 5d": 0.84, "La 4f": 0.084, "Ni 3d": 0.71, "Si 3p": 0.57}}, "structure": {"cell": {"a": 4.103, "b": 4.214, "c": 23.509}, "sites": [["La", "2a", 0, 0, 0], ["La", "4j", 0.5, 0, 0.1501], ["Ni", "4i", 0, 0, 0.2482], ["Ni", "4j", 0.5, 0, 0.3995], ["Si", "4i", 0, 0, 0.4477], ["Si", "4j", 0.5, 0, 0.2982]], "relaxed_in": "r²SCAN", "starting_structure": "a calculated one from the Materials Project"}, "ground_state": {"method": "r²SCAN", "program": "our DFT code", "energy_above_hull_meV_per_atom": 11, "magnetic_order": "none"}, "notes_on_the_results": {"notes": ["Within 1.5 eV of the Fermi level the density of states, per eV and atom and averaged over about 0.1 eV, is highest (1.81) at the lower end of that range. Within 1.5 eV of the Fermi level it is lowest (0.25) at the upper end of that range."]}, "run_times": {"this_property": ["Our DFT code, r²SCAN single point with density of states (11 atoms, 9×9×9 k-mesh, 16×16×16 k-mesh for the density of states): 41 s on 16 vCPUs (AMD EPYC)."]}}